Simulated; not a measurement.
{"formula": "CH7N5O3", "space_group": "P-1", "property": "band gap", "method": {"name": "HSE06, without phonons or spin–orbit coupling, but for the values that name the coupling", "program": "dft", "known_error": "In our tests on crystals of molecules or rare-gas atoms, HSE06's gap was 2 to 4.6 eV narrower than our G₀W₀'s and 3.8 narrower than one measured band gap, though 0.3 above one edge of absorption."}, "notes": ["The nitrate ion also absorbs light near 4.1 eV, by an excitation within the ion, which a band gap leaves out (in water at 303 nm: Holliman et al., 2017, Sci. Rep. 7, 11105).", "Coordinates of k are in the reciprocal axes of the conventional cell."], "structure": {"cell": {"a": 5.97, "b": 6.949, "c": 7.475, "alpha": 101.88, "beta": 111.02, "gamma": 102.3}, "sites": [["C", "2i", 0.0943, 0.3146, 0.063], ["H", "2i", 0.0462, 0.6694, 0.7233], ["H", "2i", 0.1188, 0.9117, 0.2099], ["H", "2i", 0.1264, 0.2844, 0.6625], ["H", "2i", 0.2448, 0.8462, 0.957], ["H", "2i", 0.2855, 0.1379, 0.7656], ["H", "2i", 0.3307, 0.5544, 0.3106], ["H", "2i", 0.4397, 0.5059, 0.1235], ["O", "2i", 0.2419, 0.6835, 0.5229], ["O", "2i", 0.3803, 0.1593, 0.4388], ["O", "2i", 0.4915, 0.9431, 0.7906], ["N", "2i", 0.0459, 0.2065, 0.876], ["N", "2i", 0.083, 0.7286, 0.8697], ["N", "2i", 0.2195, 0.2592, 0.7948], ["N", "2i", 0.3131, 0.4605, 0.1795], ["N", "2i", 0.4517, 0.8228, 0.6246]], "relaxed_in": "r²SCAN+rVV10", "starting_structure": "a measured one from the Crystallography Open Database"}, "values": {"band_gap_eV": 5.2, "gap_type": "indirect", "valence_top_at": "Γ", "conduction_bottom_at": "zone-boundary point k = (0.5, −0.5, 0)", "least_direct_gap_eV": 5.32, "least_direct_gap_at": "zone-boundary point k = (0.5, −0.5, 0)", "band_gap_with_spin_orbit_eV": 5.2}, "ground_state": {"method": "r²SCAN+rVV10", "program": "dft", "energy_above_hull_meV_per_atom": 334, "band_gap_eV": 3.95, "magnetic_order": "none"}, "notes_on_the_results": {"notes": ["Spin–orbit coupling doesn't change the gap in r²SCAN on this structure, and so is taken not to change HSE06's.", "The remaining notes are on the crystal's structure and ground state.", "Its volume ends 7% smaller than in the measured structure from which it began. The calculation leaves out thermal and zero-point expansion."]}, "run_times": {"this_property": ["HSE06 single point with band energies (32 atoms, 24 k-points, bands at 4 k-points): 15 s on 16 vCPUs (AMD EPYC).", "r²SCAN single point, 2 runs (32 atoms): 5 s (36 k-points) and 10 s (160 k-points) on 16 vCPUs (AMD EPYC).", "r²SCAN single point with band energies, 2 runs (32 atoms, 36 k-points): 6 s (bands at 30 k-points) and 9 s (bands at 155 k-points) on 16 vCPUs (AMD EPYC).", "r²SCAN+SOC single point with band energies (32 atoms, 36 k-points, with a search for the band edges over many further k-points): 10 s on 16 vCPUs (AMD EPYC).", "Together these used 15 vCPU-minutes.", "Of these, the runs added for a study of the band edges with spin–orbit coupling (methods run: r²SCAN, r²SCAN+SOC) used 11 vCPU-minutes.", "A calculation may also rest on runs that weren't added for it."]}}